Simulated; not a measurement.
{"film": "amorphous In–Ga–Zn oxide (In:Ga:Zn = 5:1:3)", "defect": "an oxygen vacancy", "method": "Plane-wave PAW DFT in VASP 6.6.1, with the potentials In_d, Ga_d_GW, Zn, O and H, at 450 eV, in a periodic amorphous cell of about 72 metal atoms, made self-consistent at the one k-point (¼, ¼, ¼). Each run begins with a rough one in PBEsol, which in a charged cell gives a BRMIX warning, as it starts from neutral atoms. Every run is a single point at a structure that r²SCAN relaxed in our DFT code, in a cell that a learned potential had quenched. A defect's structure is a minimum from a search about one site. It needn't be the lowest there, nor its charge the stable one. The cell has one defect for about 100 O, and a uniform background cancels any charge. Its O are matched to the perfect film's by the least movement, which also names any vacant site, and a distance from the defect is from the nearest of that site and its H. r²SCAN and LAK are meta-GGAs, and HSE06 is a screened hybrid. A shift is a core electron's binding energy, as XPS sees it, less its element's mean in the perfect cell. An initial-state shift has no hole, and is that of the depth of r²SCAN's 1s level, for the metals too. A shift with the hole comes from the cost in total energy of taking an electron from one atom's O 1s, In 3d, Ga 2p or Zn 2p shell and out of the cell, while the valence electrons relax, without spin, and the atoms and the other core electrons are held. That cost less the 1s level's depth is set against its mean over eight O, or two atoms of that metal, drawn at random from the perfect cell, and the difference is added to the initial-state shift. A defect's cell is aligned with the perfect one on the levels of the half of the atoms that lie furthest from the defect. The atoms described are any hydroxyl's O, the nearest metal to any H on metal and, where electrons are trapped, the nearby metal or pair of metals whose spheres gain most s electrons in r²SCAN. Beside an H, those must also match the metals that hold the electrons in our DFT code. If that leaves no O or no metal, the most changed one is added, which is that within 4 Å whose 1s level the defect moves most, up or down. In, Ga and Zn count as bonded to O within 2.65, 2.35 and 2.5 Å, and to H within 2.45, 2.2 and 2.25, and H to O within 1.3.", "film's_making": "The film is modelled by 6 cubic, periodic and stoichiometric cells of 168 atoms, with no surface and no hydrogen of their own. A learned potential cooled each from a melt, at 10 K/ps from 1,900 to 700 K, at no pressure. 2 more of this film's cells were dropped for beginning to crystallise. r²SCAN relaxed the cells to zero pressure, though a cube keeps a shear stress of about 1 GPa, and aged them: it put a vacancy (neutral, and +2) or a proton at each O, or a hydride beside each metal atom, relaxed, undid that and relaxed again, and kept any form that was over 0.04 eV lower with no O–O or metal–metal bond. A wider search can still find lower ones. A sputtered or ALD film isn't made so, and its structure may differ.", "known_errors": "An initial-state shift can have the wrong sign beside a defect: in our first 450 or so defects, r²SCAN's hole added 0.4 to 1.0 eV at a hydroxyl, and took 0.3 to 1.0 eV from a metal with trapped electrons, 0.2 ± 0.1 from a hydride's metal and 0.1 ± 0.2 from an O beside a vacancy. Beside a charged defect that was alone, with no free carriers, the shifts would be roughly 0.2 eV higher for each positive charge and lower for each negative one, which can be 100% of them, and that isn't added. The few drawn atoms leave the zero of the shifts with a hole unsure by about 0.04 eV, or 8% of a shift of 0.5 eV. In five defects' cells, a cutoff of 600 eV or four k-points moved r²SCAN's shifts by at most 0.01 eV, or 2% of their mean size. Between gases, such shifts were within about 5% of those of PySCF with all electrons, though each metal had only two or three gases. No larger cell was tried, and no second code has repeated a film.", "lab_check": "Against hydroxyls' measured O 1s shifts in eight crystalline hydroxides and oxyhydroxides, r²SCAN's were 14% (0.16 eV) off on average, mostly too small, which passes our bar of 25%. LAK's and HSE06's were 12% off. In amorphous InGaZnO₄, ZnGa₂O₄ and ZnAl₂O₄, seven separations of O 1s from a metal's line, less the same in that metal's own oxide, were 92% (0.23 eV) off in r²SCAN, which misses that bar, though the sources themselves scatter by 0.1 to 0.3 eV. The shifts of metal–metal bonds in GaSe and InSe had the right sign and were 33% too small, but are too few for a test. No shift at a vacancy or a hydride was checked.", "series": "XPS shifts: oxygen vacancies in amorphous In–Ga–Zn oxide (In:Ga:Zn = 5:1:3)", "cell": {"name": "cell 3, site 114", "atoms_with_no_defect": "In40 Ga8 Zn24 O96", "side_Å": 12.96, "film's_density_g/cm³": 6.31}, "charge": "+2", "metals_about_the_vacant_site_in_the_perfect_film": "In3", "atoms_within_4_Å_of_the_defect_or_described_below,_by_their_numbers_in_this_cell,_xyz_in_Å": "the vacant site: 0.00 0.00 0.00; In 7: 2.05 0.34 0.43; O 154: 1.39 0.74 -1.53; In 26: -0.35 -0.17 -2.38; O 141: 0.79 0.01 2.30; In 11: -1.26 -0.26 2.10; O 78: -1.94 -1.52 0.65; O 107: -1.30 1.81 1.43; O 132: -1.84 1.25 -1.78; O 103: 2.34 -1.77 0.70; Ga 47: -2.28 2.11 -0.16; O 101: 0.87 -1.88 -2.46; O 81: 2.07 2.21 1.38; Zn 57: 0.33 3.21 1.43; In 29: 2.10 -2.84 -1.10; O 123: -0.76 3.64 -0.19; O 121: -0.36 -2.57 2.73; In 31: 1.62 -1.83 2.95; In 20: -1.08 -3.56 1.02; O 150: -3.76 0.98 0.40", "atoms": [{"line": "O 1s of atom 141", "is": "the most changed O within 4 Å", "neighbours_(and_how_many_O_each_metal_has)": "In at 2.07 Å (5 O), In at 2.12 Å (6 O), In at 2.23 Å (5 O), In at 2.28 Å (5 O)", "from_the_defect_Å": 2.43, "in_the_perfect_film": "In at 2.06 Å (6 O), In at 2.07 Å (5 O), In at 2.08 Å (5 O)", "moved_from_there_Å": 0.68, "initial-state_shift_in_r²SCAN_eV": 0.39, "of_which_the_change_from_the_perfect_film_eV": 0.8, "shift_with_the_hole_eV": {"r²SCAN": 0.28, "LAK": 0.28, "HSE06": 0.33}}, {"line": "In 3d of atom 11", "is": "the most changed metal within 4 Å", "neighbours": "O at 2.04, 2.07, 2.11, 2.17 and 2.56 Å; nearest metal Ga at 3.22 Å", "from_the_defect_Å": 2.47, "in_the_perfect_film": "O at 2.03, 2.07, 2.12, 2.12 and 2.24 Å; nearest metal Ga at 3.16 Å", "moved_from_there_Å": 0.42, "initial-state_shift_in_r²SCAN_eV": 0.37, "of_which_the_change_from_the_perfect_film_eV": 0.89, "shift_with_the_hole_eV": {"r²SCAN": 0.32, "LAK": 0.32, "HSE06": 0.36}}], "other_atoms_within_4_Å": {"columns": "the atom (and its neighbours), its distance from the defect in Å, its initial-state shift in r²SCAN, and the change in that from the perfect film, in eV", "rows": ["In 7 (5 O) 2.12 0.21 0.49", "O 154 (In3, was In3Zn) 2.19 0.28 0.65", "In 26 (5 O, was 6 O) 2.41 0.18 0.60", "O 78 (In2Ga) 2.54 0.02 0.38", "O 107 (In2GaZn) 2.65 0.06 0.11", "O 132 (InGaZn, was In2GaZn) 2.85 0.44 0.42", "O 103 (In3Zn) 3.02 0.18 0.16", "Ga 47 (5 O) 3.11 0.13 0.08", "O 101 (In2Zn2) 3.21 -0.29 0.41", "O 81 (In3Zn) 3.32 0.05 -0.02", "Zn 57 (5 O) 3.52 -0.11 0.01", "In 29 (5 O) 3.70 -0.04 0.09", "O 123 (In2GaZn) 3.73 0.03 0.05", "O 121 (In4, was In3) 3.77 -0.04 0.50", "In 31 (6 O) 3.83 0.08 0.32", "In 20 (6 O) 3.86 0.10 0.29", "O 150 (InGaZn) 3.90 -0.12 0.03"]}, "initial-state_shifts_in_r²SCAN_of_the_cell's_95_O": {"mean_change_from_the_perfect_film_of_the_11_within_4_Å_eV": 0.32, "greatest_eV": {"here": 0.77, "at_the_same_sites_in_the_perfect_film": 0.79}, "number_over_+0.8_eV": {"here": 0, "at_the_same_sites_in_the_perfect_film": 0}}, "rough_addition_to_the_shifts_beside_the_defect_if_it_were_alone,_with_no_background_or_free_carriers,_as_a_point_charge_in_the_film's_calculated_static_permittivity_eV": 0.36, "mean_seconds_for_one_hole_on_16_vCPUs,_with_the_last_two_starting_from_r²SCAN's_orbitals": {"the start in PBEsol": 214, "r²SCAN": 420, "LAK": 484, "HSE06": 3166}, "run_times": ["r²SCAN ground state, with core levels and field gradients, in VASP, 2 runs (167 to 168 atoms): 543 to 643 s each on 16 vCPUs (Intel Xeon).", "single points with a core hole in r²SCAN, then LAK, then HSE06, in VASP, 2 runs (167 atoms): 4,228 to 4,343 s each on 16 vCPUs (AMD EPYC).", "LAK ground state, with core levels and field gradients, in VASP (167 atoms): 895 s on 16 vCPUs (AMD EPYC).", "HSE06 ground state, with core levels and field gradients, in VASP (167 atoms): 3,608 s on 16 vCPUs (AMD EPYC)."]}